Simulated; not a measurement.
{"material": "PdAs₂ on ZnO(0001)", "family": "contacts to zinc oxide and gallium oxide", "design": {"semiconductor": "ZnO", "face": "(0001)", "contact": "PdAs2"}, "name": "PdAs₂ on ZnO(0001)", "semiconductor": "ZnO", "semiconductor_face": "(0001)", "contact": "PdAs2", "contact_structure": "relaxed from COD 9012346", "contact_space_group": "Pa-3", "spin": "none, so any magnetic order is left out", "terminating_element": null, "segregated_element": null, "method": "Periodic cells of alternating semiconductor and contact, each with two interfaces and its own orientation of the contact, which takes the strain. The learned potential PET-MAD chose each cell's endings and arrangement. Our DFT code then relaxed all but the semiconductor's middle in r²SCAN (PAW, 480 eV). A barrier joins r²SCAN's Fermi level to the bulk's HSE06 band edges through the electrostatic potential in that middle, with spin–orbit coupling in the valence edge. It is the named face's, and the interface energy is the mean of that face's and the opposite one's. The interface energy is against the bulk semiconductor and the strained contact, whose strain energy is the learned potential's, at the chemical potentials given, which are in the middle of any range that is left free, and against the pure element for any added atoms. That with no reservoir has each cell at the potentials that favour it least, of those that the two crystals allow. A relaxation has settled once its forces are under 0.12 eV/Å and the next step promises under 0.03 eV, or once they are under 0.35 eV/Å and two steps have gained under 0.03 eV.", "check_against_measurements": {"summary": "This method failed its comparison with measurements on such contacts. Against published electron barriers of 28 contacts on ZnO and β-Ga₂O₃, it was 0.57 eV off (root mean square), and 0.28 eV too low on average. The difference between two contacts was 0.75 eV off, which is worse than the 0.25 eV of predicting none, as it makes barriers vary with the metal far more than measured ones do. Compounds and interface energies are unchecked. That comparison came before the search was made to favour stoichiometric faces, and a rerun of most of its cases was still worse than predicting none. The calculated gaps of ZnO and β-Ga₂O₃ are only 2.50 and 4.19 eV, against a measured 3.35 (as quoted in Allen's thesis, University of Canterbury, 2008) and 4.88 (as quoted by Mock et al., Physical Review B 96, 245205, 2017), so hole barriers are probably too low. So these values are this method's, and aren't known to be a real contact's.", "properties": {}}, "notes": ["on this polar face the barrier is rough, as the potential's slope in the semiconductor's middle is followed in a straight line to the face", "arsenic's chemical potential is against its layers as r²SCAN relaxed them, which lie much further apart than in grey arsenic", "every interface is clean and at 0 K; the search lets the outer 3 to 4 Å of each crystal mix, which for a reactive metal can take up most or all of the contact, as that may be only 11 Å thick", "the search is short and can miss the lowest arrangement, and the barriers have no image lowering or band bending", "the k-mesh is shifted to leave out the zone's centre, so states at a band's very edge aren't sampled; a negative barrier means that the Fermi level lies in the band, and its size is rough", "VASP supplied the band edges' small steps from the k-mesh to the true extrema, and the spin–orbit shift", "in choosing the cells, any more or less O than a stoichiometric face has was priced at whichever end of the semiconductor's range of chemical potentials favours it least", "the search could add or remove outer atoms, so the element that meets the contact needn't be the one that usually ends this face"], "caution": "Some of these results are doubtful; see the notes after them.", "electron_barrier_eV": -0.66, "hole_barrier_eV": 3.16, "hse06_band_gap_eV": 2.5, "interface_energy_J_per_m2": 1.4, "interface_energy_with_no_reservoir_J_per_m2": 1.44, "values_are": "means over the cells", "cells_without_a_result": 0, "barrier_standard_error_eV": 0.19, "barrier_standard_error_is": "from the 0.27 eV by which such a contact's cells usually scatter", "chemical_potentials_against_the_elements_eV": {"Zn": -1.64, "O": -1.64, "Pd": -0.52, "As": -0.26}, "cells": [{"contact_face": "(111)", "contact_strains_percent": [0.5, 0.5], "area_angstrom2": 63.6, "formula": "As31O63Pd16Zn63", "electron_barrier_eV": -0.82, "hole_barrier_eV": 3.32, "interface_energy_J_per_m2": 1.37, "rough_electron_barrier_at_the_opposite_face_eV": 1.36, "k_mesh": [4, 4, 1], "largest_force_eV_per_angstrom": 0.079, "relaxation_settled": true, "thickest_mixed_layer_angstrom": 0.0, "contact_atoms": 47, "contact_atoms_over_3.6_angstrom_from_the_semiconductors": 33, "structure_from_the_learned_potential": {"lattice_angstrom": [[-1.619, 8.415, 0.0], [-6.478, -5.61, 0.0], [3.025, 1.643, 38.032]], "species": ["As", "As", "As", "As", "As", "As", "As", "Pd", "Pd", "Pd", "Pd", "As", "O", "O", "O", "O", "O", "O", "O", "Zn", "Zn", "Zn", "Zn", "Zn", "Zn", "Zn", "O", "O", "O", "O", "O", "O", "O", "Zn", "Zn", "Zn", "Zn", "Zn", "Zn", "Zn", "O", "O", "O", "O", "O", "O", "O", "Zn", "Zn", "Zn", "Zn", "Zn", "Zn", "Zn", "O", "O", "O", "O", "O", "O", "O", "Zn", "Zn", "Zn", "Zn", "Zn", "Zn", "Zn", "O", "O", "O", "O", "O", "O", "O", "Zn", "Zn", "Zn", "Zn", "Zn", "Zn", "Zn", "O", "O", "O", "O", "O", "O", "O", "Zn", "Zn", "Zn", "Zn", "Zn", "Zn", "Zn", "O", "O", "O", "O", "O", "O", "O", "Zn", "Zn", "Zn", "Zn", "Zn", "Zn", "Zn", "O", "O", "O", "O", "O", "O", "O", "Zn", "Zn", "Zn", "Zn", "Zn", "Zn", "Zn", "O", "O", "O", "O", "Zn", "O", "O", "Zn", "Zn", "O", "Zn", "Zn", "Zn", "Zn", "As", "As", "As", "As", "As", "Pd", "Pd", "Pd", "Pd", "As", "As", "As", "As", "As", "As", "As", "As", "As", "Pd", "Pd", "Pd", "Pd", "As", "As", "As", "As", "As", "As", "As", "As", "Pd", "Pd", "Pd", "Pd", "As"], "cartesian_positions_angstrom": [[-2.032, 6.321, -14.833], [-6.162, -2.193, -14.834], [-4.816, 1.312, -14.83], [-7.797, 2.906, -13.982], [-3.288, -0.422, -13.989], [-1.932, 2.939, -13.96], [-4.872, 4.63, -13.291], [-5.695, 2.337, -12.788], [-4.85, -1.937, -12.792], [-2.467, 5.07, -12.781], [-1.646, 0.834, -12.65], [-6.492, -0.036, -12.353], [-3.171, 5.548, -10.726], [-0.067, 0.048, -10.772], [-4.948, 2.763, -10.731], [-4.84, -2.711, -10.726], [-3.154, 0.042, -10.787], [-1.628, 2.748, -10.761], [-6.477, -0.002, -10.515], [-4.859, 4.665, -10.202], [-6.462, -3.707, -10.177], [-3.269, 1.886, -10.173], [-1.606, -0.979, -10.165], [-6.603, 2.004, -10.036], [-4.669, -0.889, -10.046], [-1.677, 4.511, -10.014], [-4.858, 4.674, -8.195], [-6.463, -3.734, -8.156], [-1.623, -0.95, -8.152], [-3.25, 1.881, -8.154], [-6.496, 1.878, -8.09], [-4.839, -0.92, -8.099], [-1.616, 4.662, -8.072], [-1.616, 2.768, -7.507], [-3.209, 0.024, -7.508], [-4.854, 2.819, -7.522], [-0.034, 0.017, -7.509], [-4.849, -2.814, -7.527], [-3.259, 5.608, -7.515], [-6.472, 0.002, -7.496], [-4.855, -2.804, -5.542], [-6.476, 0.001, -5.518], [-3.234, 0.005, -5.529], [-4.859, 2.81, -5.538], [-0.005, 0.004, -5.529], [-1.619, 2.799, -5.527], [-3.244, 5.609, -5.533], [-6.473, -3.737, -4.908], [-1.622, 4.672, -4.914], [-4.853, -0.936, -4.913], [-6.48, 1.874, -4.913], [-1.62, -0.938, -4.907], [-3.244, 1.873, -4.908], [-4.861, 4.675, -4.908], [-6.478, -3.74, -2.929], [-1.619, 4.675, -2.929], [-4.858, -0.935, -2.929], [-6.478, 1.87, -2.929], [-1.619, -0.935, -2.929], [-3.239, 1.87, -2.929], [-4.858, 4.675, -2.929], [-4.858, -2.805, -2.296], [-6.478, 0.0, -2.296], [-3.239, 0.0, -2.296], [-4.858, 2.805, -2.296], [0.0, 0.0, -2.296], [-1.619, 2.805, -2.296], [-3.239, 5.61, -2.296], [-4.858, -2.805, -0.316], [-6.478, 0.0, -0.316], [-3.239, 0.0, -0.316], [-4.858, 2.805, -0.316], [0.0, 0.0, -0.316], [-1.619, 2.805, -0.316], [-3.239, 5.61, -0.316], [-6.478, -3.74, 0.316], [-1.619, 4.675, 0.316], [-4.858, -0.935, 0.316], [-6.478, 1.87, 0.316], [-1.619, -0.935, 0.316], [-3.239, 1.87, 0.316], [-4.858, 4.675, 0.316], [-6.478, -3.74, 2.296], [-1.619, 4.675, 2.296], [-4.858, -0.935, 2.296], [-6.478, 1.87, 2.296], [-1.619, -0.935, 2.296], [-3.239, 1.87, 2.296], [-4.858, 4.675, 2.296], [-4.858, -2.805, 2.929], [-6.478, 0.0, 2.929], [-3.239, 0.0, 2.929], [-4.858, 2.805, 2.929], [0.0, 0.0, 2.929], [-1.619, 2.805, 2.929], [-3.239, 5.61, 2.929], [-4.86, -2.803, 4.904], [-6.474, -0.007, 4.922], [-3.243, -0.002, 4.934], [-4.852, 2.808, 4.927], [-0.005, -0.003, 4.924], [-1.623, 2.8, 4.932], [-3.24, 5.616, 4.93], [-6.465, -3.74, 5.507], [-1.62, 4.674, 5.51], [-4.86, -0.951, 5.524], [-6.477, 1.865, 5.496], [-1.623, -0.931, 5.53], [-3.242, 1.864, 5.528], [-4.872, 4.684, 5.509], [-6.469, 1.865, 7.494], [-4.898, 4.705, 7.502], [-6.435, -3.739, 7.5], [-4.864, -0.976, 7.524], [-1.627, -0.923, 7.552], [-1.622, 4.672, 7.522], [-3.242, 1.856, 7.554], [-1.574, 2.786, 8.047], [-3.282, -0.03, 8.102], [-8.071, 2.817, 8.082], [-3.264, 5.588, 8.06], [-4.878, 2.845, 8.063], [-6.458, -0.0, 8.086], [-4.869, -2.81, 8.249], [-8.082, 2.795, 10.084], [-4.828, 2.881, 10.064], [-1.568, 2.749, 10.06], [-3.281, 5.608, 10.076], [-3.24, 1.886, 10.376], [-6.445, 0.014, 10.072], [-3.295, -0.028, 10.192], [-1.614, -0.931, 10.441], [-1.629, 4.67, 10.541], [-4.894, -2.81, 10.248], [-6.43, 1.865, 10.701], [-6.503, -3.789, 10.948], [-4.857, 4.714, 10.93], [-4.924, -0.947, 10.978], [-6.231, 2.551, 13.009], [-0.138, 1.128, 13.375], [-4.776, 4.48, 13.401], [-5.484, -0.947, 13.446], [-1.38, 4.486, 12.907], [-5.094, -3.02, 14.827], [-2.693, 3.917, 14.92], [-1.802, -0.24, 14.85], [-5.908, 1.125, 14.962], [-3.439, 1.565, 15.326], [-1.861, 6.29, 14.427], [-0.622, 3.298, 16.21], [-6.396, 3.25, 16.249], [-3.386, -1.698, 16.157], [-6.331, -0.166, 17.051], [-0.534, -0.017, 17.061], [-3.553, 4.948, 17.019], [-3.46, 1.584, 17.771], [-5.09, 3.462, 18.375], [-1.845, 6.255, 18.383], [-1.039, 2.06, 18.375], [-4.259, -0.751, 18.358], [-5.081, -3.078, 18.911], [-2.219, -1.361, 19.712], [-1.539, 4.134, 19.717], [-6.637, 1.98, 19.712], [-1.478, 0.804, 20.524], [-3.784, 3.7, 20.526], [-5.13, 0.252, 20.518], [-5.085, -3.084, 21.338], [-6.683, -1.214, 21.856], [-3.466, 1.588, 21.879], [-4.283, 5.777, 21.854], [-7.526, 3.005, 21.852], [-1.845, 6.264, 22.348]]}, "structure_relaxed_in_r2scan": {"lattice_angstrom": [[-1.619, 8.415, 0.0], [-6.478, -5.61, 0.0], [3.029, 1.66, 38.026]], "species": ["As", "As", "As", "As", "As", "As", "As", "Pd", "Pd", "Pd", "Pd", "As", "O", "O", "O", "O", "O", "O", "O", "Zn", "Zn", "Zn", "Zn", "Zn", "Zn", "Zn", "O", "O", "O", "O", "O", "O", "O", "Zn", "Zn", "Zn", "Zn", "Zn", "Zn", "Zn", "O", "O", "O", "O", "O", "O", "O", "Zn", "Zn", "Zn", "Zn", "Zn", "Zn", "Zn", "O", "O", "O", "O", "O", "O", "O", "Zn", "Zn", "Zn", "Zn", "Zn", "Zn", "Zn", "O", "O", "O", "O", "O", "O", "O", "Zn", "Zn", "Zn", "Zn", "Zn", "Zn", "Zn", "O", "O", "O", "O", "O", "O", "O", "Zn", "Zn", "Zn", "Zn", "Zn", "Zn", "Zn", "O", "O", "O", "O", "O", "O", "O", "Zn", "Zn", "Zn", "Zn", "Zn", "Zn", "Zn", "O", "O", "O", "O", "O", "O", "O", "Zn", "Zn", "Zn", "Zn", "Zn", "Zn", "Zn", "O", "O", "O", "O", "Zn", "O", "O", "Zn", "Zn", "O", "Zn", "Zn", "Zn", "Zn", "As", "As", "As", "As", "As", "Pd", "Pd", "Pd", "Pd", "As", "As", "As", "As", "As", "As", "As", "As", "As", "Pd", "Pd", "Pd", "Pd", "As", "As", "As", "As", "As", "As", "As", "As", "Pd", "Pd", "Pd", "Pd", "As"], "cartesian_positions_angstrom": [[-2.018, 6.343, -14.874], [-6.231, -2.206, -14.874], [-4.803, 1.253, -14.865], [-7.762, 2.912, -14.014], [-3.299, -0.49, -13.98], [-1.99, 2.933, -13.945], [-4.894, 4.616, -13.31], [-5.665, 2.301, -12.832], [-4.927, -1.987, -12.837], [-2.482, 5.116, -12.819], [-1.627, 0.786, -12.709], [-6.506, -0.051, -12.372], [-3.176, 5.566, -10.735], [-0.037, 0.042, -10.741], [-4.934, 2.767, -10.748], [-4.842, -2.716, -10.732], [-3.17, 0.04, -10.75], [-1.624, 2.785, -10.702], [-6.474, -0.006, -10.559], [-4.858, 4.669, -10.201], [-6.47, -3.705, -10.178], [-3.256, 1.888, -10.178], [-1.599, -0.956, -10.172], [-6.574, 2.003, -10.021], [-4.671, -0.904, -10.029], [-1.691, 4.544, -9.986], [-4.857, 4.677, -8.191], [-6.46, -3.734, -8.144], [-1.623, -0.946, -8.146], [-3.25, 1.886, -8.143], [-6.489, 1.874, -8.078], [-4.844, -0.92, -8.083], [-1.615, 4.675, -8.047], [-1.613, 2.772, -7.517], [-3.208, 0.029, -7.515], [-4.849, 2.823, -7.519], [-0.031, 0.017, -7.516], [-4.849, -2.814, -7.524], [-3.262, 5.617, -7.51], [-6.467, 0.005, -7.477], [-4.853, -2.805, -5.534], [-6.474, 0.002, -5.499], [-3.232, 0.005, -5.526], [-4.858, 2.811, -5.53], [-0.004, 0.004, -5.526], [-1.618, 2.799, -5.525], [-3.244, 5.61, -5.524], [-6.474, -3.736, -4.916], [-1.623, 4.671, -4.92], [-4.848, -0.936, -4.918], [-6.479, 1.879, -4.918], [-1.618, -0.935, -4.914], [-3.241, 1.874, -4.916], [-4.86, 4.676, -4.911], [-6.478, -3.74, -2.929], [-1.619, 4.675, -2.929], [-4.858, -0.935, -2.929], [-6.478, 1.87, -2.929], [-1.619, -0.935, -2.929], [-3.239, 1.87, -2.929], [-4.858, 4.675, -2.929], [-4.858, -2.805, -2.296], [-6.478, 0.0, -2.296], [-3.239, 0.0, -2.296], [-4.858, 2.805, -2.296], [0.0, 0.0, -2.296], [-1.619, 2.805, -2.296], [-3.239, 5.61, -2.296], [-4.858, -2.805, -0.316], [-6.478, 0.0, -0.316], [-3.239, 0.0, -0.316], [-4.858, 2.805, -0.316], [0.0, 0.0, -0.316], [-1.619, 2.805, -0.316], [-3.239, 5.61, -0.316], [-6.478, -3.74, 0.316], [-1.619, 4.675, 0.316], [-4.858, -0.935, 0.316], [-6.478, 1.87, 0.316], [-1.619, -0.935, 0.316], [-3.239, 1.87, 0.316], [-4.858, 4.675, 0.316], [-6.478, -3.74, 2.296], [-1.619, 4.675, 2.296], [-4.858, -0.935, 2.296], [-6.478, 1.87, 2.296], [-1.619, -0.935, 2.296], [-3.239, 1.87, 2.296], [-4.858, 4.675, 2.296], [-4.858, -2.805, 2.929], [-6.478, 0.0, 2.929], [-3.239, 0.0, 2.929], [-4.858, 2.805, 2.929], [0.0, 0.0, 2.929], [-1.619, 2.805, 2.929], [-3.239, 5.61, 2.929], [-4.858, -2.802, 4.899], [-6.472, -0.008, 4.919], [-3.241, -0.0, 4.93], [-4.848, 2.808, 4.924], [-0.003, -0.004, 4.921], [-1.622, 2.798, 4.93], [-3.238, 5.618, 4.927], [-6.461, -3.738, 5.512], [-1.619, 4.675, 5.513], [-4.857, -0.951, 5.531], [-6.473, 1.866, 5.5], [-1.621, -0.929, 5.538], [-3.24, 1.864, 5.54], [-4.87, 4.686, 5.514], [-6.464, 1.867, 7.487], [-4.896, 4.709, 7.497], [-6.427, -3.736, 7.494], [-4.861, -0.975, 7.52], [-1.626, -0.92, 7.551], [-1.619, 4.674, 7.514], [-3.24, 1.857, 7.561], [-1.562, 2.79, 8.065], [-3.284, -0.033, 8.124], [-8.064, 2.822, 8.096], [-3.261, 5.588, 8.077], [-4.88, 2.853, 8.083], [-6.456, 0.003, 8.104], [-4.865, -2.807, 8.273], [-8.072, 2.796, 10.082], [-4.819, 2.894, 10.069], [-1.553, 2.752, 10.062], [-3.271, 5.61, 10.078], [-3.231, 1.895, 10.365], [-6.432, 0.018, 10.07], [-3.287, -0.025, 10.207], [-1.601, -0.928, 10.448], [-1.616, 4.684, 10.586], [-4.884, -2.807, 10.256], [-6.42, 1.862, 10.731], [-6.488, -3.792, 10.967], [-4.846, 4.729, 10.962], [-4.921, -0.946, 11.01], [-6.22, 2.538, 13.031], [-0.129, 1.13, 13.39], [-4.789, 4.492, 13.446], [-5.474, -0.957, 13.472], [-1.378, 4.399, 12.937], [-5.096, -3.024, 14.84], [-2.696, 3.919, 14.97], [-1.816, -0.256, 14.87], [-5.932, 1.102, 14.969], [-3.459, 1.561, 15.302], [-1.869, 6.248, 14.402], [-0.622, 3.3, 16.231], [-6.393, 3.239, 16.249], [-3.403, -1.684, 16.183], [-6.348, -0.157, 17.062], [-0.528, -0.033, 17.063], [-3.559, 4.971, 17.035], [-3.469, 1.585, 17.764], [-5.088, 3.47, 18.366], [-1.848, 6.256, 18.382], [-1.047, 2.057, 18.358], [-4.27, -0.738, 18.345], [-5.093, -3.07, 18.888], [-2.233, -1.363, 19.684], [-1.524, 4.139, 19.707], [-6.65, 1.995, 19.698], [-1.492, 0.804, 20.499], [-3.769, 3.71, 20.488], [-5.148, 0.272, 20.492], [-5.094, -3.076, 21.322], [-6.679, -1.203, 21.846], [-3.478, 1.601, 21.831], [-4.284, 5.783, 21.822], [-7.544, 3.017, 21.835], [-1.848, 6.267, 22.323]]}}, {"contact_face": "(111)", "contact_strains_percent": [0.5, 0.5], "area_angstrom2": 63.6, "formula": "As32O63Pd17Zn63", "electron_barrier_eV": -0.5, "hole_barrier_eV": 3.0, "interface_energy_J_per_m2": 1.42, "rough_electron_barrier_at_the_opposite_face_eV": 0.98, "k_mesh": [4, 4, 1], "largest_force_eV_per_angstrom": 0.076, "relaxation_settled": true, "thickest_mixed_layer_angstrom": 0.0, "contact_atoms": 49, "contact_atoms_over_3.6_angstrom_from_the_semiconductors": 33, "structure_from_the_learned_potential": {"lattice_angstrom": [[-1.619, -8.415, 0.0], [6.478, -5.61, 0.0], [3.33, -0.368, 38.243]], "species": ["As", "As", "As", "As", "As", "As", "As", "Pd", "Pd", "Pd", "Pd", "As", "O", "O", "O", "O", "O", "O", "O", "Zn", "Zn", "Zn", "Zn", "Zn", "Zn", "Zn", "O", "O", "O", "O", "O", "O", "O", "Zn", "Zn", "Zn", "Zn", "Zn", "Zn", "Zn", "O", "O", "O", "O", "O", "O", "O", "Zn", "Zn", "Zn", "Zn", "Zn", "Zn", "Zn", "O", "O", "O", "O", "O", "O", "O", "Zn", "Zn", "Zn", "Zn", "Zn", "Zn", "Zn", "O", "O", "O", "O", "O", "O", "O", "Zn", "Zn", "Zn", "Zn", "Zn", "Zn", "Zn", "O", "O", "O", "O", "O", "O", "O", "Zn", "Zn", "Zn", "Zn", "Zn", "Zn", "Zn", "O", "O", "O", "O", "O", "O", "O", "Zn", "Zn", "Zn", "Zn", "Zn", "Zn", "Zn", "O", "O", "O", "O", "O", "O", "O", "Zn", "Zn", "Zn", "Zn", "Zn", "Zn", "Zn", "O", "O", "O", "O", "O", "O", "O", "Zn", "Zn", "Zn", "Zn", "Zn", "Zn", "Zn", "As", "As", "As", "As", "Pd", "As", "As", "Pd", "Pd", "Pd", "Pd", "As", "As", "As", "As", "As", "As", "As", "As", "As", "Pd", "Pd", "Pd", "Pd", "As", "As", "As", "As", "As", "As", "As", "As", "Pd", "Pd", "Pd", "Pd", "As"], "cartesian_positions_angstrom": [[4.851, -12.68, -14.777], [2.795, -3.468, -14.776], [3.7, -9.098, -14.773], [0.357, -9.718, -13.95], [5.002, -6.054, -13.95], [-0.493, -3.864, -13.95], [1.624, -6.542, -13.278], [-0.765, -6.019, -12.762], [2.358, -8.874, -12.758], [3.274, -4.737, -12.76], [0.003, -1.869, -12.6], [3.239, -11.219, -12.336], [4.914, -8.352, -10.81], [0.025, -0.072, -10.811], [1.542, -2.785, -10.807], [-0.068, -5.65, -10.716], [1.693, -8.453, -10.715], [3.239, -5.525, -10.717], [3.24, -11.215, -10.496], [1.621, -6.544, -10.201], [-0.024, -3.763, -10.167], [4.852, -6.509, -10.167], [0.033, -9.358, -10.167], [3.367, -9.203, -10.036], [4.921, -12.332, -10.038], [3.053, -3.701, -10.036], [1.62, -6.543, -8.196], [0.0, -3.748, -8.157], [4.851, -6.538, -8.158], [0.009, -9.344, -8.157], [4.858, -12.176, -8.094], [3.261, -9.337, -8.093], [3.22, -3.725, -8.093], [1.614, -8.401, -7.524], [0.015, -5.61, -7.524], [3.23, -5.62, -7.524], [1.588, -2.785, -7.499], [4.89, -8.396, -7.499], [-0.0, -0.035, -7.499], [3.239, -11.218, -7.505], [3.239, -11.218, -5.526], [1.62, -8.409, -5.542], [0.003, -5.61, -5.542], [4.863, -8.41, -5.526], [3.236, -5.61, -5.542], [1.614, -2.801, -5.526], [0.001, -0.004, -5.526], [3.237, -3.741, -4.912], [0.005, -9.346, -4.905], [4.86, -12.154, -4.912], [3.238, -9.346, -4.912], [1.619, -6.544, -4.908], [-0.001, -3.746, -4.905], [4.853, -6.54, -4.905], [3.239, -3.74, -2.929], [0.0, -9.35, -2.929], [4.858, -12.154, -2.929], [3.239, -9.35, -2.929], [1.619, -6.545, -2.929], [0.0, -3.74, -2.929], [4.858, -6.545, -2.929], [3.239, -11.219, -2.296], [1.619, -8.415, -2.296], [0.0, -5.61, -2.296], [4.858, -8.415, -2.296], [3.239, -5.61, -2.296], [1.619, -2.805, -2.296], [0.0, 0.0, -2.296], [3.239, -11.219, -0.316], [1.619, -8.415, -0.316], [0.0, -5.61, -0.316], [4.858, -8.415, -0.316], [3.239, -5.61, -0.316], [1.619, -2.805, -0.316], [0.0, 0.0, -0.316], [3.239, -3.74, 0.316], [0.0, -9.35, 0.316], [4.858, -12.154, 0.316], [3.239, -9.35, 0.316], [1.619, -6.545, 0.316], [0.0, -3.74, 0.316], [4.858, -6.545, 0.316], [3.239, -3.74, 2.296], [0.0, -9.35, 2.296], [4.858, -12.154, 2.296], [3.239, -9.35, 2.296], [1.619, -6.545, 2.296], [0.0, -3.74, 2.296], [4.858, -6.545, 2.296], [3.239, -11.219, 2.929], [1.619, -8.415, 2.929], [0.0, -5.61, 2.929], [4.858, -8.415, 2.929], [3.239, -5.61, 2.929], [1.619, -2.805, 2.929], [0.0, 0.0, 2.929], [3.245, -11.223, 4.92], [1.618, -8.411, 4.916], [-0.003, -5.609, 4.92], [4.865, -8.414, 4.921], [3.234, -5.611, 4.92], [1.615, -2.807, 4.91], [-0.003, 0.013, 4.917], [3.236, -3.736, 5.512], [-0.007, -9.352, 5.502], [4.864, -12.15, 5.548], [3.238, -9.35, 5.506], [1.611, -6.543, 5.529], [0.006, -3.745, 5.533], [4.86, -6.541, 5.515], [-0.013, -9.359, 7.485], [3.232, -3.727, 7.502], [4.865, -6.538, 7.512], [0.014, -3.748, 7.533], [4.874, -12.144, 7.557], [3.232, -9.348, 7.498], [1.606, -6.544, 7.531], [1.596, -8.431, 8.08], [4.859, -8.418, 8.07], [3.227, -11.218, 8.1], [0.011, -5.597, 8.174], [3.238, -5.598, 8.079], [1.625, -2.79, 8.142], [0.014, -0.008, 8.124], [1.572, -8.453, 10.073], [4.838, -8.446, 10.063], [3.214, -11.203, 10.101], [1.627, -2.766, 10.129], [3.234, -5.584, 10.066], [0.031, -0.016, 10.122], [0.041, -5.584, 10.232], [3.218, -9.34, 10.649], [1.672, -6.59, 10.685], [4.858, -12.159, 10.696], [0.009, -3.681, 10.788], [4.852, -6.565, 10.668], [0.003, -9.339, 10.901], [3.208, -3.731, 10.786], [2.726, -7.555, 12.907], [-0.12, -2.48, 13.017], [4.148, -12.2, 13.027], [3.284, -4.077, 13.254], [4.713, -6.186, 13.192], [0.047, -9.301, 13.523], [3.715, -9.819, 13.809], [2.56, -6.493, 15.151], [-1.484, -7.763, 15.059], [1.703, -10.622, 15.038], [-0.716, -3.627, 15.186], [0.161, -5.945, 15.546], [5.012, -6.902, 15.497], [1.329, -2.898, 16.429], [3.278, -12.066, 16.442], [2.158, -8.594, 16.466], [3.385, -5.392, 17.273], [4.418, -9.043, 17.33], [-1.041, -9.119, 17.244], [0.1, -5.979, 18.008], [4.141, -11.151, 18.632], [1.696, -4.091, 18.626], [0.918, -8.296, 18.632], [4.957, -6.906, 18.63], [1.71, -10.65, 19.16], [2.903, -7.509, 19.966], [0.021, -2.78, 19.961], [3.841, -13.255, 19.971], [5.018, -10.137, 20.782], [-0.386, -8.051, 20.785], [2.13, -5.352, 20.78], [1.716, -10.651, 21.586], [0.922, -1.756, 22.105], [3.342, -8.804, 22.103], [4.12, -4.57, 22.107], [0.097, -5.978, 22.149], [4.955, -6.913, 22.579]]}, "structure_relaxed_in_r2scan": {"lattice_angstrom": [[-1.619, -8.415, 0.0], [6.478, -5.61, 0.0], [3.327, -0.373, 38.235]], "species": ["As", "As", "As", "As", "As", "As", "As", "Pd", "Pd", "Pd", "Pd", "As", "O", "O", "O", "O", "O", "O", "O", "Zn", "Zn", "Zn", "Zn", "Zn", "Zn", "Zn", "O", "O", "O", "O", "O", "O", "O", "Zn", "Zn", "Zn", "Zn", "Zn", "Zn", "Zn", "O", "O", "O", "O", "O", "O", "O", "Zn", "Zn", "Zn", "Zn", "Zn", "Zn", "Zn", "O", "O", "O", "O", "O", "O", "O", "Zn", "Zn", "Zn", "Zn", "Zn", "Zn", "Zn", "O", "O", "O", "O", "O", "O", "O", "Zn", "Zn", "Zn", "Zn", "Zn", "Zn", "Zn", "O", "O", "O", "O", "O", "O", "O", "Zn", "Zn", "Zn", "Zn", "Zn", "Zn", "Zn", "O", "O", "O", "O", "O", "O", "O", "Zn", "Zn", "Zn", "Zn", "Zn", "Zn", "Zn", "O", "O", "O", "O", "O", "O", "O", "Zn", "Zn", "Zn", "Zn", "Zn", "Zn", "Zn", "O", "O", "O", "O", "O", "O", "O", "Zn", "Zn", "Zn", "Zn", "Zn", "Zn", "Zn", "As", "As", "As", "As", "Pd", "As", "As", "Pd", "Pd", "Pd", "Pd", "As", "As", "As", "As", "As", "As", "As", "As", "As", "Pd", "Pd", "Pd", "Pd", "As", "As", "As", "As", "As", "As", "As", "As", "Pd", "Pd", "Pd", "Pd", "As"], "cartesian_positions_angstrom": [[4.81, -12.72, -14.788], [2.789, -3.416, -14.794], [3.762, -9.113, -14.791], [0.379, -9.661, -13.952], [4.954, -6.088, -13.922], [-0.438, -3.904, -13.928], [1.625, -6.552, -13.273], [-0.785, -6.08, -12.783], [2.42, -8.87, -12.779], [3.237, -4.699, -12.784], [0.034, -1.872, -12.633], [3.238, -11.228, -12.339], [4.888, -8.358, -10.801], [0.029, -0.057, -10.78], [1.549, -2.796, -10.78], [-0.075, -5.651, -10.726], [1.695, -8.456, -10.724], [3.234, -5.522, -10.723], [3.238, -11.22, -10.518], [1.617, -6.544, -10.204], [-0.038, -3.759, -10.181], [4.853, -6.506, -10.183], [0.035, -9.361, -10.172], [3.354, -9.208, -10.013], [4.925, -12.323, -10.011], [3.054, -3.71, -10.013], [1.618, -6.544, -8.195], [-0.003, -3.75, -8.158], [4.848, -6.539, -8.158], [0.01, -9.343, -8.151], [4.855, -12.172, -8.072], [3.256, -9.342, -8.075], [3.223, -3.727, -8.073], [1.61, -8.399, -7.521], [0.017, -5.606, -7.522], [3.232, -5.625, -7.524], [1.583, -2.785, -7.506], [4.892, -8.393, -7.505], [-0.002, -0.039, -7.506], [3.238, -11.219, -7.485], [3.238, -11.219, -5.507], [1.618, -8.41, -5.536], [0.004, -5.611, -5.536], [4.863, -8.41, -5.524], [3.235, -5.613, -5.538], [1.612, -2.802, -5.524], [-0.001, -0.007, -5.524], [3.232, -3.743, -4.916], [0.004, -9.348, -4.909], [4.863, -12.158, -4.916], [3.238, -9.343, -4.915], [1.619, -6.544, -4.91], [-0.002, -3.744, -4.908], [4.853, -6.541, -4.909], [3.239, -3.74, -2.929], [0.0, -9.35, -2.929], [4.858, -12.154, -2.929], [3.239, -9.35, -2.929], [1.619, -6.545, -2.929], [0.0, -3.74, -2.929], [4.858, -6.545, -2.929], [3.239, -11.219, -2.296], [1.619, -8.415, -2.296], [0.0, -5.61, -2.296], [4.858, -8.415, -2.296], [3.239, -5.61, -2.296], [1.619, -2.805, -2.296], [0.0, 0.0, -2.296], [3.239, -11.219, -0.316], [1.619, -8.415, -0.316], [0.0, -5.61, -0.316], [4.858, -8.415, -0.316], [3.239, -5.61, -0.316], [1.619, -2.805, -0.316], [0.0, 0.0, -0.316], [3.239, -3.74, 0.316], [0.0, -9.35, 0.316], [4.858, -12.154, 0.316], [3.239, -9.35, 0.316], [1.619, -6.545, 0.316], [0.0, -3.74, 0.316], [4.858, -6.545, 0.316], [3.239, -3.74, 2.296], [0.0, -9.35, 2.296], [4.858, -12.154, 2.296], [3.239, -9.35, 2.296], [1.619, -6.545, 2.296], [0.0, -3.74, 2.296], [4.858, -6.545, 2.296], [3.239, -11.219, 2.929], [1.619, -8.415, 2.929], [0.0, -5.61, 2.929], [4.858, -8.415, 2.929], [3.239, -5.61, 2.929], [1.619, -2.805, 2.929], [0.0, 0.0, 2.929], [3.246, -11.219, 4.918], [1.617, -8.404, 4.916], [-0.006, -5.606, 4.919], [4.866, -8.41, 4.92], [3.232, -5.607, 4.919], [1.616, -2.805, 4.907], [-0.005, 0.02, 4.914], [3.237, -3.731, 5.514], [-0.01, -9.349, 5.498], [4.862, -12.145, 5.558], [3.238, -9.345, 5.508], [1.61, -6.534, 5.535], [0.007, -3.741, 5.535], [4.86, -6.534, 5.515], [-0.022, -9.354, 7.474], [3.233, -3.716, 7.497], [4.865, -6.523, 7.505], [0.017, -3.738, 7.526], [4.87, -12.133, 7.563], [3.228, -9.336, 7.497], [1.603, -6.523, 7.535], [1.584, -8.42, 8.066], [4.862, -8.405, 8.071], [3.222, -11.204, 8.122], [0.004, -5.58, 8.19], [3.245, -5.582, 8.093], [1.627, -2.781, 8.154], [0.014, -0.001, 8.14], [1.534, -8.42, 10.048], [4.849, -8.423, 10.05], [3.203, -11.164, 10.112], [1.638, -2.754, 10.128], [3.253, -5.57, 10.077], [0.027, -0.003, 10.126], [0.032, -5.561, 10.24], [3.198, -9.288, 10.625], [1.676, -6.562, 10.64], [4.845, -12.138, 10.721], [0.011, -3.649, 10.81], [4.863, -6.554, 10.7], [-0.002, -9.328, 10.92], [3.208, -3.712, 10.836], [2.849, -7.723, 12.87], [-0.061, -2.517, 13.07], [4.123, -12.232, 13.043], [3.249, -4.12, 13.295], [4.745, -6.251, 13.238], [0.077, -9.303, 13.557], [3.756, -9.908, 13.954], [2.556, -6.544, 15.117], [-1.483, -7.802, 15.067], [1.691, -10.638, 15.083], [-0.701, -3.641, 15.24], [0.161, -5.977, 15.521], [5.011, -6.921, 15.601], [1.328, -2.911, 16.463], [3.265, -12.096, 16.468], [2.15, -8.594, 16.498], [3.363, -5.418, 17.256], [4.417, -9.07, 17.35], [-1.017, -9.118, 17.254], [0.09, -5.979, 18.008], [4.126, -11.166, 18.637], [1.692, -4.1, 18.627], [0.929, -8.293, 18.635], [4.958, -6.918, 18.601], [1.705, -10.658, 19.155], [2.909, -7.519, 19.958], [0.032, -2.764, 19.95], [3.827, -13.271, 19.96], [5.028, -10.134, 20.749], [-0.397, -8.046, 20.773], [2.13, -5.36, 20.766], [1.718, -10.649, 21.59], [0.927, -1.746, 22.093], [3.352, -8.801, 22.082], [4.115, -4.576, 22.097], [0.093, -5.975, 22.115], [4.964, -6.918, 22.572]]}}], "notes_on_the_results": {"notes": ["at electron barriers under 0.37 eV the Fermi level is inside r²SCAN's own conduction band, whose electrons may hold the barrier up", "the search could add or remove atoms at the chemical potentials given, as if from a reservoir, and the interface energy includes what that gained; had the two crystals been their only source, with pure elements left over, the same cells would give 1.44 J/m², or less if those elements reacted in turn"]}, "run_times": ["structure search with the learned potential PET-MAD, 2 runs (173 to 175 atoms): 674 to 801 s each on 16 vCPUs (AMD EPYC).", "r²SCAN relaxation in our DFT code, 2 runs (173 to 175 atoms): 225 to 268 s each on 16 vCPUs (AMD EPYC).", "r²SCAN single point in our DFT code (173 atoms): 980 s on 16 vCPUs (AMD EPYC).", "r²SCAN single point in our DFT code (175 atoms): 323 s on 16 vCPUs (Intel Xeon)."]}